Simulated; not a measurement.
{"property": "binding of a point defect to a dislocation", "host": "C", "host_structure": "diamond-cubic", "dislocation": "30° Shockley partial", "burgers_vector": "1/6⟨112⟩, 1.45 Å long", "line": "⟨110⟩", "glide_plane": "{111}", "form": "glide set, with its core atoms paired along the line", "defect": "As in place of C", "series": ["Substitutes for C, and its vacancy, at the 30° Shockley partial in diamond, by defect", "As in place of C at the dislocations of diamond, by dislocation", "Substitutional As at the 30° Shockley partial in diamond-cubic elements, by host"], "definition": "The defect's energy in the perfect crystal less that at its best place found at the core, each over the same cell without it, so that a positive value means attraction. The defect is defined by the atoms added and removed, and may take any shape. The main value has the Fermi level at the middle of each method's own gap, and on each side the charge that HSE06 makes stable there, among those found. The cores' own bands keep their filling.", "cell": "A periodic cell of 576 atoms, 10.1 Å long along the line, has two straight dislocations of opposite sign, joined by a ribbon of intrinsic stacking fault. Each lies 11 Å from the nearest other, and the cell was strained to cancel its mean stress, except along the line. One dislocation takes the defect.", "method": "Plane-wave PAW DFT in our DFT code, at 0 K, with no vibrations or spin–orbit coupling. Every run has a cutoff of 330 eV (the middle of its fade, and below the program's default for many elements) and Gaussian smearing of 0.01 eV. r²SCAN relaxed the structures, at its own lattice. The values in HSE06 and a dielectric-dependent r²SCAN hybrid (17.3% exact exchange, which is 1/ε∞ in r²SCAN) are single points on those. Each supercell's energy follows our DFT code's search for lower electronic states, magnetic ones included. The reference is a perfect supercell of 576 atoms with the same length along the line. Forces are under 0.02 eV/Å, at the k-point (¼, ¼, ¼). Charged cells have Kumagai and Oba's correction, with r²SCAN's static permittivity (a mean of 5.8), and the two cells are aligned by the potential at the atoms farthest from the cores. A charge counts only where our own test finds its carriers bound to the defect, and not spread through the cell or along a core. A carrier that only a hybrid's own relaxation would trap is missed.", "search": "At the core the learned potential PET-MAD made 79 relaxations, from unlike sites and from random leaps. At each charge of the main search another learned potential relaxed 55 starts. DFT relaxed 14 structures: the lowest of those and some sites picked for their strain or bonding, and at other charges its own lowest and some with a bond opened. The perfect crystal was searched likewise, with 3 in DFT.", "known_errors": "This kind of calculation missed its small check against measurements. In Si, r²SCAN binds neutral O 44% and neutral B 90% more strongly than measured, and neutral Au 53% more weakly, though measurements average over sites. A weaker check of sites, mostly against images of nitride alloys, passed with 9 of 10: in eight cases in GaN, AlN and diamond (four from one experiment) r²SCAN puts the solute on the observed side of the core, as its size alone would, and in GaN it picks the dislocation that gathers more Al, but not the one that gathers more Mg. Binding energies in other hosts, and the charge levels, are unchecked. In 15 repeats, a cell with 1.8 times the atoms changed r²SCAN's binding by 0.025 eV (3%) on average, and by up to 0.08 eV (20%) for a charged dopant in GaAs. In 5, a longer line changed it by 0.016 eV (1%) on average. In 29 random cases, two searches from different seeds, one twice as wide and neither with exchanges of atoms, gave main values within 0.05 eV in 25. For a vacancy and an interstitial in SiC they differed by 0.6 and 0.7 eV (19 and 66%). In 6 cases the energy at some charge differed by over 0.1 eV, so the other charges and the levels are less sure. On 67 bindings in 14 semiconductors, r²SCAN in VASP differed by 0.024 eV (2%) on average, and at most by 0.18 eV (43%), for Cu in InP. That leaves out five in which VASP ended in another spin state, and those in which it gave no value. In 58 tests of r²SCAN, PBEsol and RPBE on small cells, these settings gave forces within 0.5% of those at 600 eV with the default cores.", "charge": {"at_the_core": 1, "in_the_perfect_crystal": 1}, "binding_energy_eV": {"r²SCAN": 1.91, "HSE06": 1.93, "dielectric-dependent r²SCAN hybrid": 1.94}, "agreement": "All find attraction. They span 0.03 eV, or 2% of their mean size.", "by_charge": {"+1": {"r²SCAN at the core": "4 C at 1.74–1.84 Å, 0.0 μB", "r²SCAN in the perfect crystal": "4 C at 1.76 Å, 0.0 μB", "binding_eV": {"r²SCAN": 1.91, "HSE06": 1.93}}, "0": {"r²SCAN at the core": "4 C at 1.78–1.87 Å, 1.0 μB", "r²SCAN in the perfect crystal": "4 C at 1.76–1.77 Å, 1.0 μB", "binding_eV": {"r²SCAN": 3.43, "HSE06": 3.64}}, "−1": {"r²SCAN at the core": "4 C at 1.83–1.88 Å, 0.0 μB", "r²SCAN in the perfect crystal": "leaves electrons in a band"}}, "charge_levels": {"about": "Transitions between the charges that count, in eV above the perfect crystal's valence edge, so with no shallow, hydrogen-like ones. HSE06 has only the charges that r²SCAN makes stable, or nearly so, in or near its gap, at the core or in the crystal. The core's are given only within the window in which the clean core stays neutral, as judged by the clean array's bands and by opening a bond to trap two carriers. Here it's narrowed by a deeper trap, which separate runs found by relaxing a guest's charged form without the guest.", "r²SCAN": {"crystal's_gap": 4.38, "in_the_perfect_crystal": {"+1/0": 4.22}, "window": [0.07, 3.77], "at_the_core": {"+1/0": 2.71, "0/−1": 3.08}, "binding_eV_with_the_Fermi_level_at_the_window's_ends": [1.91, 3.67]}, "HSE06": {"crystal's_gap": 5.29, "in_the_perfect_crystal": {"+1/0": 5.06}, "window": [0.07, 4.58], "at_the_core": {"+1/0": 3.35, "0/−1": 3.71}, "binding_eV_with_the_Fermi_level_at_the_window's_ends": [1.93, 4.03]}}, "by_place": {"about": "r²SCAN's binding at each unlike place that it relaxed, with the charge +1 there and in the perfect crystal.", "columns": ["x from the core's middle (Å)", "y", "the clean site's volume (% over the crystal's)", "nearest atoms", "binding (eV)"], "rows": [[-0.2, -1.8, 8.4, "4 C at 1.74–1.84 Å", 1.91], [-0.2, -1.8, 7.0, "4 C at 1.74–1.85 Å", 1.82], [1.2, -1.3, 7.7, "4 C at 1.78–1.82 Å", 1.73], [1.3, 0.2, 9.7, "4 C at 1.78–1.83 Å", 1.58], [0.1, 0.8, 4.5, "4 C at 1.72–1.91 Å", 0.58], [5.2, 6.4, 0.0, "4 C at 1.76 Å", 0.01, "between the dislocations"], [-0.6, 2.9, -6.0, "4 C at 1.73–1.77 Å", -1.18]]}, "structures_in_r²SCAN": {"about": "Of the main states. Atoms are given in Å from the guest, with z along the line, and at the core y normal to {111}. The crystal's nearest neighbours are 1.54 Å apart. A Löwdin charge depends on its basis, and suits only a comparison of the two places.", "clean_core": {"period_ang": 5.03, "in_5.03_ang_of_line": {"rings_of_3_4_5_or_7_atoms": {"5": 3}, "atoms_without_their_four_usual_neighbours": {}}, "shortest_and_longest_bonds_ang": {"C–C": [1.47, 1.71]}, "least_and_greatest_bond_angle_deg": [91, 125]}, "at_the_core": {"ang_from_the_core's_middle": 1.8, "side": "away from the extra half-plane (stretched)", "clean_site's_Voronoi_volume_percent_over_the_crystal's": 8.4, "clean_site's_neighbours": {"C": 4}, "electron's_potential_energy_at_the_clean_site_over_the_far_atoms'_eV": -0.22, "nearest_atoms": "4 C at 1.74–1.84 Å", "ang_off_its_site": 0.07, "host_atoms_that_moved_over_0.3_bonds": 0, "Lowdin_charge_e": 1.29, "moment_added_to_the_cell_muB": 0.0, "charge_correction_eV": 0.2, "atoms": ["As 0.00 0.00 0.00", "C -0.94 0.54 1.36", "C -0.03 -1.81 0.08", "C 1.71 0.52 0.36", "C -0.92 0.55 -1.50", "C 2.29 -0.09 -0.96", "C -1.02 2.05 1.04", "C -0.05 -0.04 -2.53", "C 0.73 -2.21 -1.15", "C -0.03 -0.04 2.61", "C -2.33 -0.08 1.20", "C -1.53 -2.19 0.01", "C 0.72 -2.19 1.40", "C 1.68 2.04 0.59", "C -2.33 -0.07 -1.38", "C 1.52 0.45 -2.23"]}, "in_the_perfect_crystal": {"nearest_atoms": "4 C at 1.76 Å", "ang_off_its_site": 0.0, "host_atoms_that_moved_over_0.3_bonds": 0, "Lowdin_charge_e": 1.35, "moment_added_to_the_cell_muB": 0.0, "charge_correction_eV": 0.2, "atoms": ["As 0.00 0.00 0.00", "C 0.83 -0.59 1.44", "C 0.83 -0.59 -1.44", "C -1.66 -0.59 0.00", "C 0.00 1.76 0.00", "C 0.01 -0.01 2.57", "C 0.01 -0.01 -2.57", "C -2.24 -0.01 1.28", "C -2.24 -0.01 -1.28", "C -0.74 2.11 1.28", "C -0.74 2.11 -1.28", "C 1.48 2.11 0.00", "C 2.23 -0.01 1.30", "C 2.23 -0.01 -1.30", "C -1.50 -2.10 0.00", "C 0.75 -2.10 1.30", "C 0.75 -2.10 -1.30"]}}, "run_times": ["r²SCAN relaxation of the host alone in the dipole's cell, with a search for lower electronic states, in our DFT code (576 atoms): 303 s on 8 vCPUs (AMD EPYC).", "a search of a defect's sites and shapes, with the learned potential PET-MAD, 2 runs (576 atoms): 233 to 429 s each on 16 vCPUs (Intel Xeon).", "r²SCAN relaxation of the defect in the dipole's cell, with a search for lower electronic states, in our DFT code, 14 runs (576 atoms): 14 to 34 s each on one H100.", "relaxations with a learned potential, and not DFT, 7 runs (576 atoms): 7 to 20 s each on one shared H100.", "HSE06 single point of the defect in the dipole's cell, with a search for lower electronic states, in our DFT code, 3 runs (576 atoms): 24 to 25 s each on one H100.", "HSE06 single point of the host alone in the dipole's cell, with a search for lower electronic states, in our DFT code (576 atoms): 27 s on one H200.", "r²SCAN relaxation of carriers that the clean core traps, in the dipole's cell, with a search for lower electronic states, in our DFT code, 2 runs (576 atoms): 332 to 744 s each on 8 vCPUs (AMD EPYC).", "dielectric-dependent r²SCAN hybrid single point of the defect in the dipole's cell, with a search for lower electronic states, in our DFT code (576 atoms): 29 s on one H100.", "dielectric-dependent r²SCAN hybrid single point of the host alone in the dipole's cell, with a search for lower electronic states, in our DFT code (576 atoms): 30 s on one H200.", "r²SCAN relaxation of the host alone in the perfect supercell, with a search for lower electronic states, in our DFT code (576 atoms): 261 s on 8 vCPUs (AMD EPYC).", "r²SCAN relaxation of the defect in the perfect supercell, with a search for lower electronic states, in our DFT code, 3 runs (576 atoms): 305 to 657 s each on 8 vCPUs (AMD EPYC).", "HSE06 single point of the defect in the perfect supercell, with a search for lower electronic states, in our DFT code, 2 runs (576 atoms): 25 to 32 s each on one H200.", "HSE06 single point of the host alone in the perfect supercell, with a search for lower electronic states, in our DFT code (576 atoms): 25 s on one H200.", "dielectric-dependent r²SCAN hybrid single point of the defect in the perfect supercell, with a search for lower electronic states, in our DFT code (576 atoms): 36 s on one H200.", "dielectric-dependent r²SCAN hybrid single point of the host alone in the perfect supercell, with a search for lower electronic states, in our DFT code (576 atoms): 42 s on one H200."]}